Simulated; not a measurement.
{"material": "amorphous SiO₂/largely crystalline HfO₂ with an oxide layer of 50% Lu and 50% Ti", "family": "dipole layers between amorphous silica and largely crystalline hafnia", "design": {"dopant": "Lu", "codopant": "Ti", "share": 50}, "added_cations_1e14_per_cm2": {"Lu": 3.63, "Ti": 3.63}, "method": "Learned potentials made this structure. NEP89 quenched the two films, and PET-MAD relaxed them, and then, with every mass set to 25 u, melted the middle of the stack at 5000 K, held it at 3200 K for 4.5 ps, cooled it to 1400 K in 9 ps and then to 100 K, and relaxed it. r²SCAN at 500 eV (PAW, Γ point, dipole correction) then relaxed it for up to 12 steps, towards 0.12 eV/Å. Atoms tagged 0 stayed where the potentials put them, and those tagged 2 moved as one body. The undoped stacks' and crystalline oxides' values were calculated beforehand in the DFT code, with the same PAW files. A threshold shift is the vacuum step of a blank, which is the same stack with a layer of HfO₂, less this stack's.", "check_against_measurements": "This method missed its check: for six elements, differences between mean shifts were 0.32 V off, where 0.25 was allowed and predicting no change gives 0.44. That supports a large change's direction, and not its size. The other quantities are unchecked. No measured shift was compared for Lu. Measured with Ti alone, in other stacks: about +0.25 V for 1 nm of its oxide (Maeng et al., Applied Physics Letters 96, 082905, 2010).", "limits": "There is no silicon channel, gate metal or fixed charge, and the layer was put at the interface by hand. The potentials have no explicit long-range electrostatics. PET-MAD's energies favour large dipoles more than r²SCAN's do, so it probably exaggerates differences between layers. The slab's free faces can set its gap. The melt's height is fixed by an assumed volume for each oxide, which the added thickness mostly repeats.", "note": "This is one small glass. Its step scatters from glass to glass by 0.6 to 1.2 V, depending on the layer, so only the mean of many is a prediction. A state's shares are as the DFT code divides it among the atoms, and another division would give other shares.", "zero_of_the_shifts": "The blank only adds HfO₂ to HfO₂, which should shift nothing, yet its vacuum step lies 0.26 ± 0.05 V from that of the stack with no layer, for an unknown cause. So the zero of these shifts is unsure by about that much, and those from the blank were mostly more negative than the measured ones. This layer's mean shift is negative from the blank and positive from the stack with no layer, so the calculation doesn't show which way it moves a threshold.", "threshold_shift_of_all_cells_V": {"mean": -0.128, "standard_error": 0.069, "cells": 127, "mean_from_the_stack_with_no_layer": 0.135}, "r2SCAN": {"vacuum_step_hafnia_less_silica_eV": -1.928, "slab_gap_eV": 3.083, "highest_filled_state_shares": {"Si": 0.01, "O": 0.86, "Hf": 0.01, "Lu": 0.13, "Ti": 0.0}, "lowest_empty_state_shares": {"Si": 0.0, "O": 0.2, "Hf": 0.05, "Lu": 0.0, "Ti": 0.75}, "threshold_shift_V": 0.062, "largest_force_left_eV_per_angstrom": 0.106, "dopants": {"Lu": {"effective_coordination_number": 5.35, "oxygen_bond_angstrom": 2.228, "share_of_its_oxygens_on_Si": 0.5, "share_of_its_oxygens_on_Hf": 0.56}, "Ti": {"effective_coordination_number": 4.41, "oxygen_bond_angstrom": 1.883, "share_of_its_oxygens_on_Si": 0.25, "share_of_its_oxygens_on_Hf": 0.69}}, "Si_O_Si_bridges": 42, "oxygens_on_one_Si": 12, "O_O_bonds": 0}, "structure_from_the_learned_potentials": {"cell_angstrom": [10.5, 10.5, 29.0], "elements": "Si O O O O Si O Si O O O O O O O O Si O O O O Si Si O Si Si Si Si O O O O O O O O O Si O O O Si Si O O O Si O Si Si Si Si O O Si O O O O O O O Si Si O O Si Si O Si O O O O O O O Hf O O O O O O Hf Hf Hf Hf Hf Hf Hf O O Hf Hf Hf Hf Hf Hf Hf Hf Hf Hf O O O O O Hf O O O Hf O O Hf O O O O O O O O O O O O O Hf O O Hf O O O O O Hf O O O O O Lu Ti Ti Lu Ti O O O O O O O Ti Lu O O O O Lu O O O", "tags": "0000011001100101111111111000100010000001101111100111010010010100111111102211121211121211122221211111122122122111212211122212221222112222111221121111111111111111111111", "positions_angstrom": [[9.438, 1.567, 7.367], [3.667, 6.087, 7.526], [10.252, 8.343, 5.746], [7.912, 2.169, 7.52], [0.241, 3.894, 8.648], [1.229, 7.254, 11.165], [3.864, 2.626, 10.336], [0.986, 3.529, 7.274], [6.335, 0.138, 7.281], [6.43, 6.118, 11.965], [4.066, 10.452, 10.522], [3.45, 8.221, 9.049], [4.907, 9.695, 5.389], [1.353, 2.177, 10.697], [9.073, 8.654, 8.245], [9.948, 0.092, 16.238], [2.002, 5.068, 13.187], [5.811, 1.343, 11.666], [1.286, 6.039, 10.093], [8.214, 5.33, 13.934], [2.424, 8.401, 11.489], [6.251, 7.157, 10.749], [6.768, 2.06, 12.678], [1.356, 6.613, 12.745], [10.412, 5.092, 9.745], [6.342, 1.71, 7.636], [2.511, 9.424, 8.459], [1.383, 8.343, 5.95], [8.997, 0.455, 19.234], [2.467, 2.821, 7.397], [5.47, 8.047, 7.33], [5.261, 2.635, 6.82], [0.882, 4.125, 13.871], [9.355, 0.16, 6.586], [1.267, 4.969, 6.6], [10.402, 2.577, 6.511], [9.43, 6.233, 8.986], [3.481, 10.419, 5.801], [10.253, 1.352, 8.761], [1.659, 10.271, 9.515], [5.468, 6.523, 9.458], [2.72, 5.62, 6.28], [6.063, 1.098, 15.605], [9.818, 4.53, 11.131], [5.883, 1.657, 9.172], [5.245, 8.292, 11.281], [2.676, 2.812, 11.422], [7.583, 8.795, 6.001], [6.082, 9.27, 6.466], [4.873, 1.376, 10.38], [3.948, 9.191, 11.568], [9.14, 7.702, 9.573], [2.229, 6.995, 5.516], [10.18, 0.247, 11.176], [9.071, 9.065, 6.657], [2.196, 9.582, 5.231], [8.315, 1.7, 12.324], [1.453, 8.596, 7.556], [3.56, 4.339, 5.613], [7.692, 7.772, 10.319], [3.37, 10.364, 7.441], [10.33, 8.007, 10.718], [4.518, 7.212, 8.338], [3.714, 2.834, 6.3], [6.386, 1.488, 14.096], [3.592, 7.59, 14.51], [9.575, 0.657, 12.615], [6.756, 5.209, 13.252], [2.469, 4.39, 11.775], [0.622, 0.906, 10.032], [3.056, 2.04, 12.763], [3.457, 1.497, 5.37], [0.282, 9.775, 21.743], [3.787, 2.001, 21.951], [3.995, 9.542, 13.14], [3.874, 7.072, 18.846], [3.712, 0.991, 18.983], [7.285, 0.529, 23.331], [5.556, 3.363, 20.103], [7.281, 9.775, 21.744], [7.749, 5.88, 18.06], [10.422, 6.086, 18.328], [2.845, 9.05, 17.631], [5.533, 6.936, 23.762], [7.277, 4.509, 19.608], [3.785, 0.527, 23.33], [2.116, 2.221, 18.299], [7.38, 9.764, 19.604], [1.893, 7.158, 18.12], [2.033, 8.366, 22.227], [9.034, 3.119, 22.247], [9.032, 4.493, 23.716], [2.035, 1.679, 23.767], [8.488, 9.441, 15.281], [5.534, 8.366, 22.227], [0.076, 9.759, 19.657], [1.359, 10.029, 16.519], [5.336, 2.258, 18.377], [5.823, 7.081, 18.105], [3.887, 5.044, 19.679], [3.705, 9.517, 19.427], [7.283, 5.786, 23.342], [3.783, 5.786, 23.341], [5.522, 8.721, 19.975], [9.033, 6.935, 23.762], [5.532, 9.74, 23.694], [7.44, 0.463, 16.219], [2.031, 4.493, 23.716], [5.535, 3.118, 22.248], [6.788, 3.668, 12.628], [7.424, 8.449, 18.063], [1.969, 8.689, 20.097], [0.283, 5.785, 23.34], [1.925, 3.224, 20.152], [3.782, 4.526, 21.762], [0.284, 0.529, 23.33], [6.238, 0.598, 18.807], [7.277, 3.182, 18.103], [6.737, 8.894, 14.382], [0.282, 4.527, 21.76], [5.533, 4.494, 23.715], [7.284, 4.528, 21.761], [2.663, 6.048, 16.699], [0.284, 2.004, 21.951], [9.036, 9.738, 23.695], [2.032, 6.935, 23.76], [5.313, 5.374, 17.091], [3.784, 7.249, 21.945], [0.283, 7.249, 21.943], [9.034, 8.365, 22.227], [0.296, 3.144, 18.061], [9.052, 3.739, 20.158], [2.035, 3.118, 22.247], [9.035, 1.678, 23.769], [7.283, 7.249, 21.944], [7.286, 2.003, 21.953], [2.109, 1.523, 16.402], [10.484, 1.716, 13.403], [0.355, 4.481, 19.578], [5.536, 1.678, 23.769], [2.035, 9.74, 23.695], [1.862, 10.255, 14.491], [9.046, 8.41, 20.091], [3.779, 9.774, 21.742], [9.045, 1.878, 17.239], [4.126, 6.026, 15.626], [5.029, 8.935, 14.776], [9.437, 3.75, 13.123], [9.088, 7.368, 17.852], [1.146, 0.47, 18.536], [0.217, 8.566, 17.984], [5.784, 5.295, 14.542], [5.775, 5.877, 19.835], [8.968, 7.647, 16.12], [3.684, 3.587, 18.259], [9.22, 9.862, 13.49], [2.076, 8.475, 13.996], [1.802, 2.011, 14.347], [4.866, 0.008, 15.698], [3.2, 5.105, 14.246], [5.603, 2.454, 16.354], [1.995, 5.773, 19.685], [7.168, 4.453, 16.114], [1.216, 8.146, 15.489], [8.674, 3.104, 15.59], [5.178, 7.729, 16.279]]}, "structure_after_r2SCAN": {"cell_angstrom": [10.5, 10.5, 29.0], "elements": "Si O O O O Si O Si O O O O O O O O Si O O O O Si Si O Si Si Si Si O O O O O O O O O Si O O O Si Si O O O Si O Si Si Si Si O O Si O O O O O O O Si Si O O Si Si O Si O O O O O O O Hf O O O O O O Hf Hf Hf Hf Hf Hf Hf O O Hf Hf Hf Hf Hf Hf Hf Hf Hf Hf O O O O O Hf O O O Hf O O Hf O O O O O O O O O O O O O Hf O O Hf O O O O O Hf O O O O O Lu Ti Ti Lu Ti O O O O O O O Ti Lu O O O O Lu O O O", "tags": "0000011001100101111111111000100010000001101111100111010010010100111111102211121211121211122221211111122122122111212211122212221222112222111221121111111111111111111111", "positions_angstrom": [[9.438, 1.567, 7.367], [3.667, 6.087, 7.526], [10.252, 8.343, 5.746], [7.912, 2.169, 7.52], [0.241, 3.894, 8.648], [1.221, 7.284, 11.093], [3.906, 2.712, 10.292], [0.986, 3.529, 7.274], [6.335, 0.138, 7.281], [6.343, 6.218, 11.948], [3.996, 10.521, 10.447], [3.45, 8.221, 9.049], [4.907, 9.695, 5.389], [1.406, 2.176, 10.645], [9.073, 8.654, 8.245], [9.859, 0.172, 16.117], [1.955, 5.12, 13.096], [5.804, 1.303, 11.613], [1.292, 6.075, 10.022], [8.101, 5.358, 13.876], [2.414, 8.427, 11.437], [6.231, 7.224, 10.71], [6.724, 2.127, 12.579], [1.318, 6.647, 12.665], [10.422, 5.105, 9.729], [6.342, 1.71, 7.636], [2.511, 9.424, 8.459], [1.383, 8.343, 5.95], [8.888, 0.536, 19.079], [2.467, 2.821, 7.397], [5.47, 8.047, 7.33], [5.261, 2.635, 6.82], [0.857, 4.183, 13.815], [9.355, 0.16, 6.586], [1.267, 4.969, 6.6], [10.402, 2.577, 6.511], [9.43, 6.233, 8.986], [3.481, 10.419, 5.801], [10.253, 1.352, 8.761], [1.633, 10.246, 9.51], [5.463, 6.524, 9.453], [2.72, 5.62, 6.28], [5.983, 1.184, 15.498], [9.85, 4.566, 11.13], [5.894, 1.673, 9.162], [5.25, 8.404, 11.181], [2.698, 2.866, 11.358], [7.583, 8.795, 6.001], [6.082, 9.27, 6.466], [4.856, 1.414, 10.338], [3.921, 9.247, 11.481], [9.133, 7.704, 9.559], [2.229, 6.995, 5.516], [10.177, 0.291, 11.158], [9.071, 9.065, 6.657], [2.196, 9.582, 5.231], [8.29, 1.801, 12.265], [1.453, 8.596, 7.556], [3.56, 4.339, 5.613], [7.688, 7.79, 10.3], [3.37, 10.364, 7.441], [10.32, 8.034, 10.69], [4.518, 7.212, 8.338], [3.714, 2.834, 6.3], [6.347, 1.603, 14.014], [3.515, 7.648, 14.383], [9.537, 0.742, 12.561], [6.658, 5.239, 13.166], [2.428, 4.434, 11.696], [0.636, 0.914, 10.013], [3.111, 2.124, 12.706], [3.457, 1.497, 5.37], [0.173, 9.88, 21.572], [3.677, 2.106, 21.781], [3.963, 9.615, 13.045], [3.777, 7.17, 18.702], [3.602, 1.076, 18.862], [7.176, 0.633, 23.161], [5.462, 3.447, 19.944], [7.172, 9.879, 21.574], [7.658, 5.974, 17.922], [10.33, 6.166, 18.165], [2.75, 9.141, 17.483], [5.424, 7.04, 23.592], [7.175, 4.594, 19.446], [3.675, 0.632, 23.16], [2.016, 2.293, 18.157], [7.271, 9.857, 19.424], [1.807, 7.24, 17.949], [1.924, 8.471, 22.057], [8.925, 3.224, 22.077], [8.923, 4.598, 23.546], [1.926, 1.783, 23.596], [8.39, 9.526, 15.181], [5.424, 8.47, 22.057], [-0.026, 9.833, 19.493], [1.269, 10.103, 16.373], [5.225, 2.339, 18.233], [5.737, 7.172, 17.971], [3.791, 5.138, 19.497], [3.607, 9.601, 19.272], [7.174, 5.89, 23.171], [3.674, 5.89, 23.171], [5.432, 8.799, 19.819], [8.924, 7.039, 23.592], [5.423, 9.844, 23.524], [7.358, 0.558, 16.116], [1.922, 4.598, 23.546], [5.425, 3.222, 22.078], [6.666, 3.732, 12.48], [7.337, 8.552, 17.879], [1.864, 8.778, 19.937], [0.174, 5.889, 23.17], [1.806, 3.306, 19.994], [3.672, 4.63, 21.592], [0.175, 0.633, 23.16], [6.098, 0.652, 18.624], [7.184, 3.254, 17.955], [6.661, 8.97, 14.272], [0.173, 4.631, 21.59], [5.424, 4.598, 23.545], [7.175, 4.632, 21.591], [2.581, 6.11, 16.565], [0.174, 2.108, 21.781], [8.927, 9.843, 23.525], [1.923, 7.039, 23.59], [5.229, 5.446, 16.994], [3.674, 7.354, 21.775], [0.173, 7.353, 21.773], [8.924, 8.469, 22.057], [0.209, 3.236, 17.892], [8.952, 3.828, 19.99], [1.926, 3.222, 22.077], [8.925, 1.782, 23.599], [7.174, 7.353, 21.774], [7.176, 2.108, 21.782], [2.082, 1.571, 16.286], [10.456, 1.78, 13.357], [0.256, 4.567, 19.404], [5.427, 1.783, 23.599], [1.925, 9.845, 23.525], [1.809, 10.325, 14.356], [8.934, 8.496, 19.928], [3.67, 9.878, 21.572], [8.966, 1.957, 17.113], [4.06, 6.088, 15.504], [4.953, 9.016, 14.658], [9.393, 3.799, 13.132], [9.004, 7.451, 17.698], [1.036, 0.556, 18.394], [0.12, 8.652, 17.825], [5.688, 5.326, 14.454], [5.676, 5.964, 19.693], [8.897, 7.72, 15.969], [3.578, 3.657, 18.108], [9.133, 9.95, 13.416], [2.015, 8.544, 13.883], [1.803, 2.083, 14.255], [4.795, 0.085, 15.579], [3.162, 5.157, 14.139], [5.496, 2.538, 16.227], [1.901, 5.851, 19.511], [7.113, 4.55, 15.987], [1.147, 8.21, 15.374], [8.627, 3.188, 15.453], [5.085, 7.789, 16.154]]}, "run_times": ["melt and quench of 2 cells with the learned potential PET-MAD, 64 runs (166 atoms): 2,174 to 5,168 s each on 4 vCPUs (AMD EPYC, Intel Xeon).", "r²SCAN relaxation, 128 runs (166 atoms): 127 to 1,199 s each on 16 vCPUs (AMD EPYC, Intel Xeon).", "HSE06 single point, 3 runs (166 atoms): 508 to 997 s each on 16 vCPUs (AMD EPYC, Intel Xeon)."]}